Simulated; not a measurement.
{"material": "amorphous Al₀.₅Ca₀.₅O₀.₉₁N₀.₂₃ on Si₃Ge", "family": "amorphous insulators on silicon, germanium and other cubic channels", "design": {"channel": "Si3Ge", "host": "Ca", "guest": "Al", "share": 0.5, "nitrogen": 0.2}, "what": "one periodic stack of amorphous Al₀.₅Ca₀.₅O₀.₉₁N₀.₂₃ and Si₃Ge(001), with two interfaces", "formula": "Al32Ca32Ge24N18O69Si64", "method": "A stack is periodic, with two abrupt interfaces on Si₃Ge(001), and has no native oxide, interlayer, hydrogen or fixed charge. The insulator has just enough extra anions to take the electrons of the faces' cut bonds. The channel is an unstrained, ordered cell of eight atoms, and not a random alloy. The insulator was melted and quenched between the faces by the learned potential PET-MAD, with every mass set to 25 u, under restraints that keep the channel whole, its back bonds free of anions, the anions apart and the film unpolarised. Then r²SCAN relaxed it for up to about eight steps at one k-point, with the channel's inner planes held, and lined up the two sides by the potentials at their atoms. The insulator's edges are medians over 6 cells of the glass alone, which PET-MAD quenched and r²SCAN relaxed. They are from PBE0 with 1/ε∞ of exact exchange, in one snapshot of PET-MAD's zero-point and 300 K vibrations. The channel's edges are HSE06's at r²SCAN's lattice, with the valence edge raised as spin–orbit coupling raises r²SCAN's. The code is our DFT code, but for the channel's lattice and spin–orbit shift and the glass's ε∞, which are VASP's.", "check_against_measurements": {"summary": "This method failed its check, against internal photoemission from one group on 12 channels and photoemission from seven groups on silicon. Between channels, a change in the insulator's conduction edge over the channel's valence edge was 0.68 eV off (root mean square), where 0.5 was allowed and predicting no change gives 0.70. A change of insulator was 0.69 eV off for electrons, against 0.64, and 0.87 for holes, against 0.92. Without silica, both were about twice as far off as predicting no change. Against internal photoemission, the conduction edges of insulators other than silica lay 0.5 eV too low on silicon, on average, and 0.5 eV too high on germanium. Barriers for holes were 0.7 eV too high on average, and Al₂O₃'s and HfO₂'s on silicon 0.9 to 2.3 eV too high. Nine of the alloy channels weren't compared, SiGe among them. The channel's gap, which the barrier for electrons subtracts, is unchecked, as are the density, the permittivity and the bonds.", "properties": {}}, "caveats": ["The potential feels no long-range field, and it sets where the ions near the interface end up, and so the interface's dipole. Melting eight pairs again in r²SCAN moved their mean barriers by up to 0.7 eV, and the standard errors leave that out.", "A stack has a gap if r²SCAN gives it over 0.3 eV at its one k-point. The others are averaged in, and the mean is unsound if they are the majority.", "By our own rule, a cell is partly crystallised if its cations' strongest Bragg peak is over half a perfect crystal's. Glassy ones have 0.15 to 0.4 of it, and some lie between.", "The hybrid's gaps of these glasses can miss those of real films by about 2 eV either way. Silica's is 9.9 eV against a measured 8.9 (Afanas'ev and Stesmans, 2000)."], "against_photoemission": "This very pair wasn't compared. In the check's Al₂O₃ on Si, the insulator's conduction edge over the channel's valence edge is 1.37 eV below the median of 4 series of measurements (whose values span 0.6 eV), and the barrier for holes is 1.87 eV above the median of 6 series of measurements (whose values span 1.0 eV). In the check's Al₂Hf₂O₇ on Si, the insulator's conduction edge over the channel's valence edge is 0.76 eV below one group's measured value, and the barrier for holes is 1.77 eV above one group's measured value. In the check's AlLaO₃ on Si, the insulator's conduction edge over the channel's valence edge is within 0.1 eV of one group's measured value, and the barrier for holes is 0.36 eV above what follows from that group's gap of the insulator. Nitrogen moves the valence edge, and this design may miss by another amount.", "this_stack": {"electron_barrier_ev": 1.508, "hole_barrier_ev": 1.894, "r2scan_gap_at_one_k_point_ev": 0.514}, "mean_of_all_stacks": {"electron_barrier_ev": 1.455, "hole_barrier_ev": 1.947, "percent_with_a_gap": 70.0}, "partly_crystallised": false, "strongest_bragg_peak_of_the_cations": 0.186, "mean_atom_of_the_channel_faces": {"bonds_to_insulator_anions": 1.875, "bonds_to_insulator_cations": 0.062, "bonds_along_the_face": 0.0, "share_with_under_four_bonds": 0.125}, "largest_force_left_ev_angstrom": 0.063, "quench_ps": 14.1, "structure_from_learned_potential": {"lattice_angstrom": [[10.99, 0.0, 0.0], [0.0, 10.99, 0.0], [0.0, 0.0, 33.677]], "sites_fractional": [["Si", 0.9823, 0.9967, 0.404], ["Si", 0.2847, 0.2682, 0.3983], ["Si", 0.9822, 0.4702, 0.4099], ["Si", 0.269, 0.7766, 0.4074], ["Si", 0.4839, 0.9726, 0.4049], ["Si", 0.763, 0.2646, 0.4144], ["Si", 0.46, 0.4673, 0.4218], ["Si", 0.7776, 0.7829, 0.4104], ["Ge", 0.1234, 0.3712, 0.3666], ["Si", 0.381, 0.115, 0.3646], ["Ge", 0.1231, 0.876, 0.3665], ["Si", 0.377, 0.6201, 0.3742], ["Ge", 0.6161, 0.3787, 0.3758], ["Si", 0.8647, 0.1305, 0.3663], ["Ge", 0.6267, 0.864, 0.3661], ["Si", 0.881, 0.6283, 0.3729], ["Si", 0.9968, 0.2455, 0.3257], ["Ge", 0.2475, 0.0002, 0.3244], ["Si", 0.9988, 0.7462, 0.3272], ["Ge", 0.2543, 0.5048, 0.3276], ["Si", 0.5038, 0.254, 0.3281], ["Ge", 0.747, 0.9998, 0.3254], ["Si", 0.4967, 0.7394, 0.3277], ["Ge", 0.7474, 0.5027, 0.3305], ["Si", 0.1236, 0.1264, 0.2855], ["Si", 0.3764, 0.3736, 0.2855], ["Si", 0.1236, 0.6264, 0.2855], ["Si", 0.3764, 0.8736, 0.2855], ["Si", 0.6236, 0.1264, 0.2855], ["Si", 0.8764, 0.3736, 0.2855], ["Si", 0.6236, 0.6264, 0.2855], ["Si", 0.8764, 0.8736, 0.2855], ["Si", 0.9986, 0.0014, 0.2457], ["Si", 0.2514, 0.2486, 0.2457], ["Si", 0.9986, 0.5014, 0.2457], ["Si", 0.2514, 0.7486, 0.2457], ["Si", 0.4986, 0.0014, 0.2457], ["Si", 0.7514, 0.2486, 0.2457], ["Si", 0.4986, 0.5014, 0.2457], ["Si", 0.7514, 0.7486, 0.2457], ["Ge", 0.1236, 0.3736, 0.2049], ["Si", 0.3764, 0.1264, 0.2049], ["Ge", 0.1236, 0.8736, 0.2049], ["Si", 0.3764, 0.6264, 0.2049], ["Ge", 0.6236, 0.3736, 0.2049], ["Si", 0.8764, 0.1264, 0.2049], ["Ge", 0.6236, 0.8736, 0.2049], ["Si", 0.8764, 0.6264, 0.2049], ["Si", 0.9986, 0.2486, 0.1632], ["Ge", 0.2514, 0.0014, 0.1632], ["Si", 0.9986, 0.7486, 0.1632], ["Ge", 0.2514, 0.5014, 0.1632], ["Si", 0.4986, 0.2486, 0.1632], ["Ge", 0.7514, 0.0014, 0.1632], ["Si", 0.4986, 0.7486, 0.1632], ["Ge", 0.7514, 0.5014, 0.1632], ["Si", 0.1236, 0.1264, 0.1224], ["Si", 0.3764, 0.3736, 0.1224], ["Si", 0.1236, 0.6264, 0.1224], ["Si", 0.3764, 0.8736, 0.1224], ["Si", 0.6236, 0.1264, 0.1224], ["Si", 0.8764, 0.3736, 0.1224], ["Si", 0.6236, 0.6264, 0.1224], ["Si", 0.8764, 0.8736, 0.1224], ["Si", 0.001, 0.9979, 0.0817], ["Si", 0.2546, 0.2485, 0.0819], ["Si", 0.0036, 0.4976, 0.08], ["Si", 0.2576, 0.7462, 0.0846], ["Si", 0.4979, 0.0031, 0.0801], ["Si", 0.7496, 0.2539, 0.0827], ["Si", 0.5072, 0.4954, 0.0817], ["Si", 0.753, 0.753, 0.0813], ["Ge", 0.1344, 0.368, 0.038], ["Si", 0.3777, 0.1342, 0.0384], ["Ge", 0.1424, 0.8756, 0.0441], ["Si", 0.393, 0.6343, 0.0449], ["Ge", 0.6363, 0.3779, 0.0371], ["Si", 0.8771, 0.1333, 0.0439], ["Ge", 0.6293, 0.8805, 0.0391], ["Si", 0.8929, 0.6411, 0.0415], ["Si", 0.0189, 0.2206, 0.9998], ["Ge", 0.2411, 0.0143, 0.9955], ["Si", 0.0454, 0.7348, 0.9996], ["Ge", 0.2556, 0.5293, 0.0026], ["Si", 0.5246, 0.2384, 0.9951], ["Ge", 0.7358, 0.0381, 0.9977], ["Si", 0.5218, 0.738, 0.9984], ["Ge", 0.7514, 0.5426, 0.9984], ["Ca", 0.7401, 0.0004, 0.4688], ["N", 0.615, 0.1291, 0.9738], ["Ca", 0.2448, 0.1506, 0.5532], ["Al", 0.1217, 0.9547, 0.8705], ["Al", 0.6505, 0.5524, 0.5754], ["Ca", 0.8928, 0.4356, 0.8869], ["Ca", 0.6194, 0.49, 0.7391], ["O", 0.2878, 0.5691, 0.524], ["O", 0.3931, 0.3206, 0.5335], ["O", 0.6274, 0.2143, 0.5442], ["Al", 0.0764, 0.6796, 0.8429], ["Ca", 0.2754, 0.2002, 0.8814], ["Al", 0.3312, 0.4921, 0.7123], ["O", 0.4488, 0.3092, 0.6152], ["Ca", 0.5586, 0.8624, 0.5981], ["O", 0.2296, 0.6836, 0.8283], ["Al", 0.5189, 0.1542, 0.8403], ["O", 0.6103, 0.3759, 0.679], ["N", 0.0258, 0.8225, 0.9594], ["N", 0.5769, 0.4959, 0.9008], ["O", 0.8675, 0.026, 0.8085], ["O", 0.0424, 0.0622, 0.4423], ["O", 0.1324, 0.2763, 0.7822], ["N", 0.9587, 0.0831, 0.605], ["Ca", 0.6382, 0.2677, 0.9099], ["O", 0.0305, 0.2225, 0.6787], ["O", 0.8353, 0.2176, 0.8894], ["O", 0.4009, 0.8649, 0.8004], ["O", 0.6053, 0.9585, 0.5228], ["O", 0.0821, 0.0565, 0.5296], ["O", 0.8259, 0.9936, 0.9555], ["O", 0.1553, 0.0762, 0.8377], ["O", 0.1141, 0.5113, 0.6096], ["O", 0.3493, 0.0539, 0.4981], ["N", 0.7133, 0.7125, 0.885], ["O", 0.4758, 0.6887, 0.8455], ["Al", 0.728, 0.3672, 0.644], ["N", 0.6773, 0.5267, 0.8103], ["Al", 0.1228, 0.6654, 0.6191], ["O", 0.503, 0.5325, 0.5541], ["O", 0.332, 0.5259, 0.9536], ["N", 0.0207, 0.0382, 0.9045], ["Ca", 0.4337, 0.4099, 0.8227], ["N", 0.4175, 0.5516, 0.6629], ["Ca", 0.1905, 0.2317, 0.7175], ["O", 0.7331, 0.5765, 0.5317], ["O", 0.8887, 0.3921, 0.8238], ["Al", 0.0728, 0.1041, 0.6441], ["Ca", 0.9777, 0.2477, 0.4701], ["O", 0.0915, 0.9644, 0.6748], ["Al", 0.9568, 0.1322, 0.5528], ["O", 0.8088, 0.5366, 0.9465], ["O", 0.7784, 0.2157, 0.6494], ["O", 0.4183, 0.8142, 0.5375], ["Ca", 0.4427, 0.0258, 0.7589], ["Ca", 0.8484, 0.2706, 0.7122], ["Al", 0.817, 0.6094, 0.7896], ["Ca", 0.1835, 0.9477, 0.4804], ["Al", 0.3462, 0.697, 0.647], ["N", 0.0891, 0.0893, 0.9867], ["Ca", 0.9657, 0.8585, 0.7864], ["N", 0.383, 0.1844, 0.8095], ["Al", 0.3476, 0.7884, 0.8441], ["Al", 0.8135, 0.0668, 0.6322], ["O", 0.4908, 0.5143, 0.4684], ["N", 0.682, 0.6456, 0.6973], ["Al", 0.8402, 0.5881, 0.6968], ["Al", 0.4887, 0.2314, 0.5699], ["O", 0.149, 0.7825, 0.5308], ["N", 0.6283, 0.6438, 0.9798], ["N", 0.1361, 0.6221, 0.982], ["Ca", 0.3243, 0.6974, 0.7695], ["Ca", 0.7362, 0.8396, 0.7175], ["Al", 0.4444, 0.9754, 0.531], ["Al", 0.2907, 0.7227, 0.5456], ["Ca", 0.766, 0.3645, 0.5274], ["Ca", 0.0351, 0.4578, 0.7776], ["O", 0.5555, 0.0362, 0.4403], ["Ca", 0.8119, 0.0116, 0.8759], ["O", 0.8761, 0.8976, 0.4205], ["Al", 0.2021, 0.9519, 0.7152], ["O", 0.0143, 0.7811, 0.616], ["O", 0.4171, 0.5152, 0.7554], ["Ca", 0.9725, 0.2032, 0.8238], ["Al", 0.5722, 0.6561, 0.6592], ["Ca", 0.9929, 0.3527, 0.6231], ["O", 0.8338, 0.0477, 0.531], ["O", 0.8526, 0.5153, 0.7454], ["Al", 0.9799, 0.1994, 0.9133], ["Ca", 0.4776, 0.9931, 0.938], ["O", 0.6353, 0.0439, 0.8321], ["O", 0.0315, 0.4718, 0.4549], ["Al", 0.6676, 0.6116, 0.9272], ["O", 0.3726, 0.8808, 0.4203], ["O", 0.471, 0.7906, 0.6544], ["Ca", 0.3806, 0.1092, 0.6424], ["N", 0.7486, 0.2247, 0.462], ["Al", 0.6114, 0.602, 0.8569], ["O", 0.4738, 0.3176, 0.9571], ["Al", 0.687, 0.0648, 0.5524], ["Ca", 0.6165, 0.8385, 0.8137], ["Ca", 0.2479, 0.7706, 0.9435], ["O", 0.2689, 0.8751, 0.8822], ["O", 0.7815, 0.7636, 0.7798], ["O", 0.605, 0.2944, 0.8417], ["O", 0.337, 0.3935, 0.8854], ["O", 0.0395, 0.5919, 0.8845], ["Ca", 0.1644, 0.4669, 0.916], ["O", 0.1973, 0.7476, 0.4477], ["Ca", 0.4965, 0.1988, 0.4745], ["Al", 0.4647, 0.3868, 0.6605], ["O", 0.882, 0.3602, 0.412], ["Al", 0.9701, 0.8504, 0.6627], ["O", 0.1975, 0.705, 0.6652], ["O", 0.1882, 0.0553, 0.755], ["O", 0.3472, 0.3399, 0.694], ["O", 0.8539, 0.4489, 0.6663], ["Al", 0.9915, 0.9815, 0.9548], ["N", 0.372, 0.3415, 0.4307], ["O", 0.4447, 0.8044, 0.9635], ["O", 0.8393, 0.945, 0.6667], ["O", 0.9787, 0.6388, 0.8035], ["N", 0.7509, 0.2422, 0.7722], ["O", 0.7113, 0.4174, 0.5956], ["O", 0.1742, 0.8078, 0.7378], ["O", 0.6285, 0.6682, 0.6099], ["O", 0.4761, 0.1309, 0.8907], ["Al", 0.437, 0.4428, 0.9238], ["O", 0.2805, 0.6908, 0.5976], ["O", 0.3404, 0.0105, 0.6984], ["N", 0.9541, 0.7177, 0.6973], ["O", 0.7157, 0.7663, 0.453], ["Al", 0.2252, 0.1461, 0.7968], ["O", 0.6444, 0.9809, 0.756], ["O", 0.9586, 0.2786, 0.9598], ["Al", 0.112, 0.686, 0.7096], ["Al", 0.7273, 0.0839, 0.7873], ["O", 0.0299, 0.8323, 0.8524], ["N", 0.4352, 0.0703, 0.5767], ["Ca", 0.3138, 0.4702, 0.5919], ["Ca", 0.9944, 0.889, 0.5613], ["O", 0.2011, 0.1678, 0.6209], ["Al", 0.731, 0.3578, 0.8114], ["Ca", 0.6011, 0.6906, 0.4996], ["O", 0.1841, 0.5491, 0.7275], ["O", 0.0759, 0.3023, 0.8884], ["Ca", 0.9079, 0.7265, 0.9123], ["Al", 0.4177, 0.4741, 0.515], ["O", 0.6962, 0.0126, 0.6012], ["Ca", 0.1164, 0.6189, 0.4889], ["O", 0.9536, 0.2852, 0.5386]]}, "structure_after_r2scan": {"lattice_angstrom": [[10.99, 0.0, 0.0], [0.0, 10.99, 0.0], [0.0, 0.0, 33.677]], "sites_fractional": [["Si", 0.9771, 0.998, 0.4033], ["Si", 0.2799, 0.2681, 0.3955], ["Si", 0.98, 0.4653, 0.409], ["Si", 0.2649, 0.7776, 0.4069], ["Si", 0.4799, 0.9733, 0.4042], ["Si", 0.7601, 0.2621, 0.4139], ["Si", 0.4517, 0.4674, 0.421], ["Si", 0.7754, 0.7827, 0.4104], ["Ge", 0.1185, 0.3709, 0.3648], ["Si", 0.3781, 0.1131, 0.3633], ["Ge", 0.1194, 0.877, 0.3665], ["Si", 0.3717, 0.6202, 0.3742], ["Ge", 0.6126, 0.3781, 0.3768], ["Si", 0.8603, 0.1307, 0.3658], ["Ge", 0.6251, 0.8645, 0.3663], ["Si", 0.8807, 0.6281, 0.3734], ["Si", 0.9936, 0.2431, 0.3249], ["Ge", 0.2452, 0.9981, 0.3237], ["Si", 0.9975, 0.7455, 0.327], ["Ge", 0.2536, 0.504, 0.3267], ["Si", 0.5023, 0.2542, 0.3278], ["Ge", 0.746, 0.9982, 0.3248], ["Si", 0.4955, 0.739, 0.3276], ["Ge", 0.7468, 0.502, 0.3306], ["Si", 0.1236, 0.1264, 0.2855], ["Si", 0.3764, 0.3736, 0.2855], ["Si", 0.1236, 0.6264, 0.2855], ["Si", 0.3764, 0.8736, 0.2855], ["Si", 0.6236, 0.1264, 0.2855], ["Si", 0.8764, 0.3736, 0.2855], ["Si", 0.6236, 0.6264, 0.2855], ["Si", 0.8764, 0.8736, 0.2855], ["Si", 0.9986, 0.0014, 0.2457], ["Si", 0.2514, 0.2486, 0.2457], ["Si", 0.9986, 0.5014, 0.2457], ["Si", 0.2514, 0.7486, 0.2457], ["Si", 0.4986, 0.0014, 0.2457], ["Si", 0.7514, 0.2486, 0.2457], ["Si", 0.4986, 0.5014, 0.2457], ["Si", 0.7514, 0.7486, 0.2457], ["Ge", 0.1236, 0.3736, 0.2049], ["Si", 0.3764, 0.1264, 0.2049], ["Ge", 0.1236, 0.8736, 0.2049], ["Si", 0.3764, 0.6264, 0.2049], ["Ge", 0.6236, 0.3736, 0.2049], ["Si", 0.8764, 0.1264, 0.2049], ["Ge", 0.6236, 0.8736, 0.2049], ["Si", 0.8764, 0.6264, 0.2049], ["Si", 0.9986, 0.2486, 0.1632], ["Ge", 0.2514, 0.0014, 0.1632], ["Si", 0.9986, 0.7486, 0.1632], ["Ge", 0.2514, 0.5014, 0.1632], ["Si", 0.4986, 0.2486, 0.1632], ["Ge", 0.7514, 0.0014, 0.1632], ["Si", 0.4986, 0.7486, 0.1632], ["Ge", 0.7514, 0.5014, 0.1632], ["Si", 0.1236, 0.1264, 0.1224], ["Si", 0.3764, 0.3736, 0.1224], ["Si", 0.1236, 0.6264, 0.1224], ["Si", 0.3764, 0.8736, 0.1224], ["Si", 0.6236, 0.1264, 0.1224], ["Si", 0.8764, 0.3736, 0.1224], ["Si", 0.6236, 0.6264, 0.1224], ["Si", 0.8764, 0.8736, 0.1224], ["Si", 0.9947, 0.0029, 0.0826], ["Si", 0.2513, 0.2504, 0.0823], ["Si", 0.0003, 0.4989, 0.0796], ["Si", 0.2584, 0.7436, 0.0856], ["Si", 0.4995, 0.0011, 0.0808], ["Si", 0.7488, 0.2549, 0.0823], ["Si", 0.5041, 0.4964, 0.0817], ["Si", 0.7506, 0.7535, 0.0809], ["Ge", 0.1307, 0.3672, 0.0378], ["Si", 0.383, 0.137, 0.0401], ["Ge", 0.1203, 0.8556, 0.0479], ["Si", 0.3877, 0.6317, 0.0442], ["Ge", 0.6292, 0.3759, 0.0371], ["Si", 0.8739, 0.1351, 0.0422], ["Ge", 0.6251, 0.8786, 0.0378], ["Si", 0.8832, 0.6378, 0.04], ["Si", 0.0189, 0.2224, 0.9988], ["Ge", 0.214, 0.021, 0.0153], ["Si", 0.0346, 0.7277, 0.998], ["Ge", 0.249, 0.5263, 0.0029], ["Si", 0.5219, 0.2373, 0.9944], ["Ge", 0.7325, 0.0364, 0.9975], ["Si", 0.509, 0.7387, 0.998], ["Ge", 0.7353, 0.5417, 0.9983], ["Ca", 0.7277, 0.0018, 0.4684], ["N", 0.6114, 0.1277, 0.9729], ["Ca", 0.2213, 0.1429, 0.5543], ["Al", 0.1047, 0.9452, 0.8692], ["Al", 0.6286, 0.5398, 0.5743], ["Ca", 0.874, 0.4351, 0.8842], ["Ca", 0.5907, 0.4842, 0.7383], ["O", 0.2672, 0.5658, 0.5231], ["O", 0.3705, 0.3162, 0.5315], ["O", 0.6018, 0.2066, 0.5418], ["Al", 0.0568, 0.6693, 0.8445], ["Ca", 0.2509, 0.1887, 0.8779], ["Al", 0.3053, 0.4863, 0.7114], ["O", 0.42, 0.303, 0.6136], ["Ca", 0.5417, 0.8468, 0.595], ["O", 0.2085, 0.6758, 0.8279], ["Al", 0.4951, 0.1432, 0.8408], ["O", 0.5808, 0.3655, 0.6781], ["N", 0.0267, 0.8179, 0.9579], ["N", 0.5589, 0.485, 0.8999], ["O", 0.8436, 0.0116, 0.8095], ["O", 0.037, 0.0652, 0.4414], ["O", 0.1054, 0.266, 0.7802], ["N", 0.9338, 0.0719, 0.6044], ["Ca", 0.621, 0.2639, 0.9082], ["O", 0.0021, 0.2158, 0.6762], ["O", 0.8193, 0.2095, 0.89], ["O", 0.3796, 0.8526, 0.7987], ["O", 0.584, 0.9491, 0.5218], ["O", 0.0581, 0.054, 0.5288], ["O", 0.8239, 0.9885, 0.9556], ["O", 0.1277, 0.0593, 0.8328], ["O", 0.0886, 0.5033, 0.6098], ["O", 0.3282, 0.0478, 0.4972], ["N", 0.7058, 0.6919, 0.8833], ["O", 0.4585, 0.6865, 0.8485], ["Al", 0.6997, 0.3557, 0.6436], ["N", 0.6496, 0.5151, 0.809], ["Al", 0.0967, 0.6577, 0.6193], ["O", 0.4787, 0.5245, 0.5552], ["O", 0.3165, 0.5226, 0.9522], ["N", 0.0189, 0.0385, 0.905], ["Ca", 0.4128, 0.3999, 0.8232], ["N", 0.3919, 0.5446, 0.662], ["Ca", 0.1596, 0.2315, 0.7153], ["O", 0.7085, 0.5634, 0.5301], ["O", 0.8627, 0.3856, 0.8223], ["Al", 0.0471, 0.0944, 0.6435], ["Ca", 0.9701, 0.2448, 0.4716], ["O", 0.0641, 0.956, 0.6747], ["Al", 0.9326, 0.1261, 0.553], ["O", 0.792, 0.5246, 0.9466], ["O", 0.7492, 0.2038, 0.6491], ["O", 0.396, 0.8087, 0.538], ["Ca", 0.4161, 0.0128, 0.7569], ["Ca", 0.8227, 0.2606, 0.7113], ["Al", 0.7922, 0.5971, 0.7899], ["Ca", 0.1629, 0.9432, 0.4804], ["Al", 0.3219, 0.6911, 0.6459], ["N", 0.0877, 0.0841, 0.9879], ["Ca", 0.9406, 0.8437, 0.7883], ["N", 0.358, 0.1757, 0.8105], ["Al", 0.3283, 0.78, 0.8431], ["Al", 0.7879, 0.0563, 0.6316], ["O", 0.475, 0.5126, 0.4684], ["N", 0.6556, 0.6376, 0.6968], ["Al", 0.8134, 0.5784, 0.6962], ["Al", 0.4646, 0.2266, 0.5687], ["O", 0.1273, 0.7798, 0.5297], ["N", 0.6136, 0.6432, 0.978], ["N", 0.1244, 0.6131, 0.983], ["Ca", 0.2948, 0.6908, 0.7679], ["Ca", 0.7119, 0.8302, 0.7173], ["Al", 0.423, 0.9686, 0.5301], ["Al", 0.2676, 0.7182, 0.5453], ["Ca", 0.745, 0.3534, 0.5251], ["Ca", 0.0113, 0.4504, 0.7773], ["O", 0.5448, 0.0394, 0.4406], ["Ca", 0.7972, 0.0038, 0.8765], ["O", 0.8725, 0.8984, 0.4208], ["Al", 0.1801, 0.9401, 0.7131], ["O", 0.9903, 0.7749, 0.6149], ["O", 0.3902, 0.5103, 0.7546], ["Ca", 0.9455, 0.1955, 0.8208], ["Al", 0.5488, 0.6463, 0.6575], ["Ca", 0.96, 0.3486, 0.6201], ["O", 0.8098, 0.0435, 0.531], ["O", 0.8299, 0.5072, 0.7451], ["Al", 0.9687, 0.1969, 0.9099], ["Ca", 0.4752, 0.9925, 0.9393], ["O", 0.6128, 0.0333, 0.8336], ["O", 0.0306, 0.4629, 0.4541], ["Al", 0.6531, 0.5987, 0.9261], ["O", 0.3721, 0.878, 0.419], ["O", 0.4502, 0.7801, 0.6502], ["Ca", 0.3615, 0.0875, 0.6416], ["N", 0.7506, 0.2222, 0.4617], ["Al", 0.592, 0.5922, 0.8564], ["O", 0.4619, 0.3128, 0.9576], ["Al", 0.6617, 0.0575, 0.5517], ["Ca", 0.5947, 0.8292, 0.8129], ["Ca", 0.2389, 0.7412, 0.9393], ["O", 0.2501, 0.8672, 0.881], ["O", 0.7588, 0.7511, 0.7793], ["O", 0.5829, 0.2827, 0.8408], ["O", 0.3158, 0.3802, 0.8868], ["O", 0.0281, 0.5827, 0.887], ["Ca", 0.1395, 0.4446, 0.9199], ["O", 0.1938, 0.7488, 0.4476], ["Ca", 0.47, 0.1937, 0.4751], ["Al", 0.4358, 0.3784, 0.6593], ["O", 0.8766, 0.3597, 0.4108], ["Al", 0.9436, 0.8412, 0.6618], ["O", 0.1738, 0.6989, 0.6651], ["O", 0.1828, 0.0547, 0.7501], ["O", 0.3201, 0.3343, 0.6935], ["O", 0.8246, 0.4381, 0.6661], ["Al", 0.9892, 0.9762, 0.9544], ["N", 0.3677, 0.3381, 0.4281], ["O", 0.4232, 0.809, 0.9652], ["O", 0.8129, 0.935, 0.6661], ["O", 0.9546, 0.6274, 0.806], ["N", 0.7339, 0.2275, 0.7727], ["O", 0.6884, 0.4038, 0.5946], ["O", 0.1414, 0.8014, 0.7382], ["O", 0.6128, 0.6553, 0.6091], ["O", 0.4535, 0.1229, 0.8915], ["Al", 0.4187, 0.4336, 0.9234], ["O", 0.2527, 0.6834, 0.5969], ["O", 0.3248, 0.9742, 0.6953], ["N", 0.9282, 0.7058, 0.695], ["O", 0.7122, 0.7654, 0.4531], ["Al", 0.2021, 0.1382, 0.7945], ["O", 0.6201, 0.97, 0.757], ["O", 0.9768, 0.2796, 0.9563], ["Al", 0.0848, 0.6784, 0.7089], ["Al", 0.704, 0.0712, 0.7883], ["O", 0.008, 0.8217, 0.8547], ["N", 0.4137, 0.0653, 0.5751], ["Ca", 0.2868, 0.4653, 0.5904], ["Ca", 0.9727, 0.8833, 0.5605], ["O", 0.1816, 0.1466, 0.6217], ["Al", 0.7065, 0.3471, 0.8102], ["Ca", 0.5882, 0.6865, 0.4971], ["O", 0.1575, 0.5419, 0.7268], ["O", 0.0554, 0.2974, 0.8814], ["Ca", 0.8938, 0.7181, 0.9142], ["Al", 0.3978, 0.4716, 0.5145], ["O", 0.6718, 0.0033, 0.6002], ["Ca", 0.1024, 0.6189, 0.4863], ["O", 0.9337, 0.2809, 0.5412]]}, "definitions": "The barrier for holes is the channel's valence edge less the insulator's, and that for electrons is the insulator's conduction edge less the channel's. By our own rule, the glass's valence edge passes over one filled level for every 20 anions, which in oxides usually puts it 0.2 to 0.7 eV under the highest, and with nitrogen can put it further. Its conduction edge passes over up to as many empty levels that are spread over fewer than ten atoms.", "run_times": ["r²SCAN and HSE06 on the channel's crystal in our DFT code (8 atoms): 120 s on 16 vCPUs (Intel Xeon).", "melt, quench and vibrations of the glass with PET-MAD, 6 runs (124 atoms): 1,852 to 2,808 s each on 4 vCPUs (AMD EPYC).", "r²SCAN relaxation of the glass in our DFT code, 6 runs (124 atoms): 106 to 461 s each on 16 vCPUs (AMD EPYC, Intel Xeon).", "levels of the glass in our DFT code, once with HSE06 and twice with dielectric-dependent PBE0, 6 runs (124 atoms): 264 to 520 s each on 16 vCPUs (AMD EPYC).", "melt and quench of the insulator on the channel with PET-MAD, 10 runs (239 atoms): 692 to 1,251 s each on 16 vCPUs (AMD EPYC, Intel Xeon).", "r²SCAN relaxation of the stack in our DFT code, 10 runs (239 atoms): 143 to 732 s each on 16 vCPUs (AMD EPYC, Intel Xeon)."]}